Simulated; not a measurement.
{"formula": "C20H14O2", "space_group": "P-1", "property": "point defect", "of": {"defect": "C vacancy", "site": ["C", "2i", 0.2454, 0.2656, 0.4713]}, "method": {"name": "HSE06 supercell at one k-point, with the atoms held where r²SCAN+rVV10 left them after a search in PBEsol, and corrected for its size", "program": "VASP 6.6.1, with our DFT code for the band gap and the permittivities, and pydefect 0.10.1 for the correction"}, "notes": ["Charges from +2 to −2 were calculated, in a supercell of 108 atoms whose images lie 9.9 Å apart. There, at one mean-value k-point, away from Γ, VASP relaxed 15 defect structures with PBEsol, and then, with r²SCAN+rVV10, the best at each charge that the defect held. A relaxation stops, often at its first step in the second functional, once it is predicted to gain under 4 meV more in the first or 8 meV in the second, and that gain is counted. One that runs out of steps may have up to 50 meV left. The size correction (after Kumagai and Oba) uses a static permittivity of 2.8 to 4.4 by axis. Of three sites it is on the one that is lowest at a charge of 0, by 0.61 and 0.75 eV in PBEsol. Its other charges were started only there, and on another site its levels may differ. Of the ten sites that C has, only three were calculated.", "Only the nearest neighbours are listed, so longer bonds may be left out.", "The remaining notes are on the crystal's structure and ground state.", "In a crystal of molecules, the gap in r²SCAN+rVV10 was typically 35 to 45% narrower than by G₀W₀ in our tests."], "caution": "Some of these results are doubtful; see the notes after them.", "structure": {"cell": {"a": 6.359, "b": 7.184, "c": 8.686, "alpha": 68.93, "beta": 82.37, "gamma": 63.92}, "sites": [["C", "2i", 0.0099, 0.1834, 0.1372], ["C", "2i", 0.0321, 0.2068, 0.2852], ["C", "2i", 0.1636, 0.213, 0.0104], ["C", "2i", 0.2087, 0.262, 0.3074], ["C", "2i", 0.2454, 0.2656, 0.4713], ["C", "2i", 0.3407, 0.2658, 0.0328], ["C", "2i", 0.3538, 0.589, 0.3617], ["C", "2i", 0.363, 0.2909, 0.1799], ["C", "2i", 0.3753, 0.3898, 0.4825], ["C", "2i", 0.4787, 0.6972, 0.3788], ["H", "2i", 0.0836, 0.8211, 0.6144], ["H", "2i", 0.1258, 0.862, 0.878], ["H", "2i", 0.1479, 0.1945, 0.8943], ["H", "2i", 0.2342, 0.6616, 0.2568], ["H", "2i", 0.4621, 0.2867, 0.9354], ["H", "2i", 0.463, 0.8519, 0.2863], ["H", "2i", 0.5051, 0.326, 0.1981], ["O", "2i", 0.1784, 0.1618, 0.5972]], "relaxed_in": "r²SCAN+rVV10", "starting_structure": "a measured one from the Crystallography Open Database"}, "values": {"host_band_gap_eV": 3.58, "stable_charges": [1, 0], "transition_levels": [{"charges": "+1/0", "above_valence_band_eV": 0.1, "below_conduction_band_eV": 3.48}]}, "ground_state": {"method": "r²SCAN+rVV10", "program": "our DFT code", "energy_above_hull_meV_per_atom": 198, "magnetic_order": "none"}, "notes_on_the_results": {"notes": ["VASP then ran HSE06 on two of the defect's structures and on the perfect cell, with the atoms held. Those are the states that were stable in r²SCAN or might become so, and the hybrid hasn't tested any other charge. The valence-band top is the perfect cell's highest level, moved by r²SCAN's step from its k-point to the true top, and the gap of 3.6 eV is HSE06's by our DFT code.", "As the Fermi level rises through the gap, the defect's charge goes from +1 to 0. (+1/0) lies 0.10 eV above the valence-band top and 3.48 eV below the conduction-band bottom. No negative state was found to be stable in the gap.", "Counting from the valence-band top, the study from r²SCAN+rVV10's energies, in the same gap, has (+1/0) at 0.26 eV.", "At a charge of 0, one O atom nearby moves 1.3 Å, into the empty site, and then has 2 C at 1.38 Å. At a charge of +1, with one unpaired electron and 46% of the atoms' spin on one O and two C, one O atom nearby moves 1.3 Å, into the empty site, and then has 2 C at 1.37 Å.", "The level (+1/0) lies so near the valence-band top that the charge +1 may not be stable. HSE06 often makes so wide a gap too narrow, by a few tenths of an eV or, in the widest, by over 2 eV, so levels may lie further from one edge or both than is given, and one just inside the true gap may be missed.", "The remaining notes are on the crystal's structure and ground state.", "Its volume ends 9% smaller than in the measured structure from which it began. The calculation leaves out thermal and zero-point expansion."], "on_the_method": {"known_error": "This sort of defect wasn't checked systematically, but donors' levels deeper than 0.1 eV were 0.3 eV from measured ones on average, and anion vacancies' 0.5 eV."}}, "run_times": {"this_property": ["Our DFT code, r²SCAN single point, 2 runs (36 atoms): 6 s (32 k-points) and 9 s (120 k-points) on 16 vCPUs (AMD EPYC).", "Our DFT code, r²SCAN single point with band energies, 4 runs (36 atoms): from 8 s (32 k-points, bands at 38 k-points) to 12 s (32 k-points, bands at 118 k-points) on 16 vCPUs (AMD EPYC), summing to 37 s.", "Our DFT code, HSE06 single point with band energies (36 atoms, 32 k-points, bands at 1 k-point): 3.3 min on 16 vCPUs (AMD EPYC).", "Our DFT code, r²SCAN DFPT Γ-point phonons, permittivity and Born charges with their ground state (36 atoms, 60 k-points, further k-points of its own for the field's response): 89 s on 16 vCPUs (AMD EPYC).", "pydefect, finite-size charge corrections, 13 runs: 2 to 3 s each on 4 vCPUs, summing to 29 s.", "Its runs, timed or not, include those on the perfect crystal, and the semilocal search for the defect's structures."]}}